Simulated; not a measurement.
{"formula": "Cu2ZnAl", "space_group": "Pmm2", "property": "plasma frequency and Fermi velocity", "method": {"name": "r²SCAN", "program": "The DFT code and BoltzTraP2 26.3.1", "known_error": "In our tests on 28 metals, its plasma frequencies missed the measured ones by 13% in the median and were mostly too high, most of all in the magnets Fe and FeSn, at 1.7 and 2.6 times the measured."}, "notes": ["BoltzTraP2 interpolated the bands from 594 irreducible k-points. The sums over the Fermi surface are at 300 K, without spin–orbit coupling. The plasma frequency is Drude's, unscreened. All electrons are taken to have one mean free path λ, which isn't calculated. Correlations that make electrons heavier are left out."], "structure": {"cell": {"a": 2.724, "b": 4.205, "c": 4.439}, "sites": [["Cu", "1a", 0, 0, 0], ["Cu", "1b", 0, 0.5, 0.3632], ["Zn", "1c", 0.5, 0, 0.491], ["Al", "1d", 0.5, 0.5, 0.8742]], "relaxed_in": "r²SCAN", "starting_structure": "a calculated one from the Alexandria database"}, "values": {"plasma_frequency_eV": 7.78, "rms_fermi_velocity_1e5_m_per_s": 11.5, "resistivity_times_mean_free_path_1e-16_ohm_m2": 9.59, "lowest_plasma_frequency_eV": 7.3, "highest_plasma_frequency_eV": 8.08, "resistivity_times_mean_free_path_along_best_axis_1e-16_ohm_m2": 9.14, "resistivity_times_mean_free_path_along_worst_axis_1e-16_ohm_m2": 10.5}, "ground_state": {"method": "r²SCAN", "program": "dft", "energy_above_hull_meV_per_atom": 13, "magnetic_order": "none"}, "notes_on_the_results": {"notes": ["The plasma frequency is 8.08 eV along b, 7.93 along c and 7.30 along a, with a root mean square of 7.78. On their own k-mesh, these sums have 0.22 states per eV and atom at the Fermi level.", "The resistivity times λ is 9.14 × 10⁻¹⁶ Ω m² along c, 9.27 along b and 10.5 along a, with a harmonic mean of 9.59."]}, "run_times": {"this_property": ["r²SCAN single point with band energies, 3 runs (4 atoms, 840 k-points): from 13 s (bands at 236 k-points) to 19 s (bands at 320 k-points) on 4 vCPUs (AMD EPYC), summing to 49 s.", "BoltzTraP2, band interpolation and Boltzmann transport, 2 runs (4 atoms, 3 bands): 6 s (236 irreducible k-points) and 6 s (594 irreducible k-points) on 4 vCPUs (AMD EPYC).", "Together these used 4.1 vCPU-minutes."]}}